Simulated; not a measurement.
{"formula": "WO3", "space_group": "P2_1/c", "property": "the band gap in LAK, TASK, mTASK or HLE17, semilocal stand-ins for a hybrid", "method": {"name": "a meta-GGA made for gaps, starting from the crystal as relaxed in r²SCAN", "program": "VASP 6.6.1", "settings": {"functional": "TASK"}, "run_in": "TASK", "in_general": "Each meta-GGA is self-consistent on the ground state's structure and magnetic order, without spin–orbit coupling. Against measured gaps, our mean signed errors for s–p semiconductors and for insulators over 4.5 eV were: TASK +0.1 and −0.5 eV, mTASK +0.4 and +0.5, LAK −0.2 and −2.4, HLE17 −0.3 and −1.7, and r²SCAN −0.6 and −2.5. All were low for oxides with empty d shells, and TASK averaged −0.7 in oxides and fluorides. VASP gives the levels, and our own scripts find the band edges. Any check in GPAW calls Libxc through a wrapper of our own for LAK and HLE17, and makes some of its PAW files afresh."}, "values": {"band_gap_in_TASK_in_eV": 2.42, "excess_of_the_least_direct_gap_over_the_band_gap_in_TASK_in_eV": 0}, "structure": {"cell": {"a": 7.341, "b": 7.554, "c": 10.603, "beta": 133.12}, "sites": [["W", "4e", 0.0331, 0.0301, 0.2807], ["W", "4e", 0.4688, 0.5255, 0.7168], ["O", "4e", 0.0229, 0.2406, 0.7353], ["O", "4e", 0.2134, 0.0106, 0.9951], ["O", "4e", 0.2238, 0.0355, 0.5055], ["O", "4e", 0.2787, 0.5339, 0.2787], ["O", "4e", 0.2801, 0.5336, 0.7807], ["O", "4e", 0.5026, 0.7405, 0.2206]], "relaxed_in": "r²SCAN", "starting_structure": "a measured one from the Crystallography Open Database"}, "notes_on_the_results": {"notes": ["Band gap in TASK, by VASP, on the structure that r²SCAN gave: 2.42 eV, direct, at Γ.", "Band gap in r²SCAN itself, by our DFT code in the ground state: 2.04 eV, direct, at Γ."]}, "run_times": {"this_calculation": ["VASP, TASK ground state and band-edge search (32 atoms, 3×3×3 k-mesh): 13 min on 16 vCPUs (AMD EPYC)."]}}